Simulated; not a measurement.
{"formula": "ThPtSn", "space_group": "F-43m", "property": "Seebeck coefficient against doping and temperature", "of": {"carriers": "holes"}, "method": {"name": "Boltzmann equation at a constant relaxation time, on HSE06's bands with spin–orbit coupling, as our own script fitted them to its levels and r²SCAN's", "program": "The DFT code and BoltzTraP2 26.3.1", "known_error": "In our tests on 16 doped crystals with gaps under 1 eV in r²SCAN, it missed 66 measured coefficients by 20 μV/K in the median, and nine in ten by under 70."}, "notes": ["BoltzTraP2 interpolated the bands from 226 k-points that symmetry leaves distinct, and misses further points near the edges by about 1 meV.", "In an intermetallic compound of a transition metal, HSE06 can make the gap far too wide.", "Each mass is that of one parabolic band with as many holes and the same conductivity or Seebeck coefficient. Those are of the holes alone, and count the undoped crystal's own among them.", "While one sign of carrier conducts, the coefficient depends on how the relaxation time changes with energy, and not on its length. The second set of values has scattering in proportion to the density of states, which in doped crystals missed measurements by more, nearly always falling short, and sometimes had the wrong sign.", "The highest power factor is sought among the dopings of 10¹⁷ to 10²¹ per cm³ that give the coefficient the carriers' own sign, and leave the Fermi level within 0.5 eV of the gap.", "Doping only moves the Fermi level in the static crystal's bands, which is crude at 10²¹ per cm³. Phonon drag and polarons are left out, and whether the crystal can be so doped or so heated isn't calculated.", "The remaining notes are on the crystal's structure and ground state.", "In an intermetallic compound, boride, carbide or silicide of a transition metal, the gap in r²SCAN can be too wide as well as too narrow.", "With spin–orbit coupling a gap in r²SCAN is usually too narrow, so it needn't be nearer the real one than the gap without."], "caution": "Some of these results are doubtful; see the notes after them.", "values": {"net_doping_per_cm3": [1e+18, 1e+19, 1e+20, 1e+21], "seebeck_coefficient_microvolt_per_K": {"300 K": [526, 336, 180, 60], "600 K": [658, 461, 271, 107], "900 K": [383, 511, 323, 142]}, "seebeck_coefficient_with_scattering_by_density_of_states_microvolt_per_K": {"300 K": [407, 216, 80, 33], "600 K": [545, 350, 174, 61], "900 K": [364, 422, 238, 86]}, "conductivity_over_relaxation_time_1e18_per_ohm_m_s": {"300 K": [0.061, 0.6, 5.8, 51], "600 K": [0.055, 0.55, 5.4, 47], "900 K": [0.082, 0.49, 4.8, 43]}, "undoped_seebeck_coefficient_microvolt_per_K": {"600 K": -13, "900 K": -15}, "undoped_seebeck_coefficient_with_scattering_by_density_of_states_microvolt_per_K": {"600 K": 162, "900 K": 38}, "undoped_conductivity_over_relaxation_time_1e18_per_ohm_m_s": {"600 K": 0.0016, "900 K": 0.066}, "undoped_carriers_of_each_sign_per_cm3": {"600 K": 1.4e+16, "900 K": 6.6e+17}, "fermi_level_below_the_valence_band_top_eV": {"300 K": [-0.08, -0.02, 0.06, 0.21], "600 K": [-0.24, -0.12, 0.01, 0.19], "900 K": [-0.41, -0.25, -0.07, 0.16]}, "conductivity_mass_in_electron_masses": {"300 K": [0.46, 0.47, 0.48, 0.55], "600 K": [0.51, 0.51, 0.52, 0.59], "900 K": [0.58, 0.58, 0.59, 0.66]}, "seebeck_mass_in_electron_masses": {"300 K": [1.3, 1.4, 1.7, 2.0], "600 K": [1.8, 1.8, 1.9, 1.9], "900 K": [1.9, 1.9, 1.9, 1.9]}, "highest_power_factor_over_relaxation_time_1e10_W_per_m_K2_s": {"300 K": 23, "600 K": 59, "900 K": 87}, "doping_at_that_power_factor_per_cm3": {"300 K": 3e+20, "600 K": 5e+20, "900 K": 7e+20}, "seebeck_coefficient_at_that_power_factor_microvolt_per_K": {"300 K": 111, "600 K": 147, "900 K": 164}, "gap_of_these_bands_eV": 0.95}, "structure": {"cell": {"a": 6.797}, "sites": [["Th", "4a", 0, 0, 0], ["Pt", "4c", 0.25, 0.25, 0.25], ["Sn", "4b", 0.5, 0.5, 0.5]], "relaxed_in": "r²SCAN", "starting_structure": "a calculated one from the Materials Project"}, "ground_state": {"method": "r²SCAN", "program": "dft", "energy_above_hull_meV_per_atom": 0, "magnetic_order": "none"}, "notes_on_the_results": {"notes": ["The bands are r²SCAN's, corrected by a fit to HSE06's own levels at 53 k-points. Near the edges the fit misses a point that is left out of it by about 6 meV, on average.", "The bands have a gap of 0.95 eV, against a gap of 0.74 eV in r²SCAN with spin–orbit coupling. HSE06 places f bands only roughly, so these results would be unreliable if the narrow f bands of Th lay near a band edge, which this calculation doesn't tell.", "Within 0.3 eV of their top, the valence bands have maxima at Γ (one valley, shared by 2 bands), at W (6 valleys, in one spin–orbit branch, 0.05 eV lower) and at X (3 valleys, 0.10 eV lower). Valleys with a barrier of under 15 meV between them count as one. Where the coupling parts the spins, a valley that is named for a point may lie beside it.", "The undoped crystal's own electrons and holes change the coefficient by 10 μV/K or more up to 10¹⁸ per cm³ at 900 K, and the second set's often at heavier doping and lower temperature too. Those values hang on the gap, and on giving electrons and holes the same relaxation time.", "The undoped values hang on the gap, and the coefficient above all on the assumption that electrons and holes have the same relaxation time. At 600 and 900 K the two sets disagree even in its sign, so the bands alone don't settle it. At 600 K they hold only for a perfect crystal, since a real one's defects can outnumber so few carriers. At 300 K the gap is too wide for the sums to give them."]}, "run_times": {"this_property": ["r²SCAN+SOC single point with band energies, 7 runs (3 atoms, 6×6×6 k-mesh): from 8 s (bands at 10 k-points) to 30 s (bands at 120 k-points) on 4 vCPUs (AMD EPYC), summing to 1.7 min.", "Gaussian-process model of a hybrid's correction to the bands, 3 runs: 2 to 3 s each on 4 vCPUs, summing to 7 s.", "HSE06+SOC single point with band energies, 2 runs (3 atoms, 5×5×5 k-mesh, light settings): 46 s (bands at 24 k-points) and 49 s (bands at 19 k-points) on 16 vCPUs (AMD EPYC).", "BoltzTraP2, band interpolation and Boltzmann transport (3 atoms, 14 bands, 226 irreducible k-points): 19 s on 4 vCPUs (AMD EPYC).", "BoltzTraP2, band interpolation and search for valleys (3 atoms, 14 bands, 226 irreducible k-points): 18 s on 4 vCPUs (AMD EPYC).", "Together these used 35 vCPU-minutes."]}}